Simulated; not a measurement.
{"material": "monolayer GaS on Y(10-10)", "family": "contacts to monolayer semiconductors", "design": {"channel": "GaS", "contact": "Y", "face": "(10-10)"}, "system": "monolayer GaS on Y(10-10)", "channel": "GaS", "contact": "Y", "contact_structure": "hcp", "contact_face": "(10-10)", "method": "One unstrained sheet on a slab of the contact, relaxed in r²SCAN+rVV10 by our DFT code, with 0.1 eV of Gaussian smearing, from a structure that the learned potential PET-MAD had chosen and relaxed. The free sheet's HSE06 band edges, with spin–orbit shifts from r²SCAN in VASP, are placed by the electrostatic potential at the sheet's innermost atoms. The values are the cells' weighted mean.", "check_against_measurements": {"summary": "Against published spectra of 18 monolayers on clean conductors (such as those of Bruix et al.), hole barriers were 0.20 eV off (root mean square, and 0.64 at worst), and the change from one channel to another 0.13 eV off, while three monolayer transistors' electron barriers (Xing et al. and Liu et al.) were 0.16 to 0.63 eV under the calculated ones. The change from one contact to another is much less sure: in those spectra it was 0.23 eV off, no better than predicting no change (0.20), and in devices, mostly of thicker flakes that were calculated as one sheet, it was 0.34 eV off against 0.42, a gain that rests on one laboratory's series, with only 5 of 14 large calculated changes measured at half their size or more. One more measured contact gave no result, as its relaxation didn't settle. A later comparison, with one spectrum each of MoSSe, WSSe, PtTe₂, phosphorene, arsenene and PbI₂ (such as that of Sakano et al.), was worse: their hole barriers were 0.38 eV off (0.73 for phosphorene), and a change of channel 0.41 eV, against 0.73 for predicting none. Beyond those, only the dichalcogenides of Mo and W, PtSe₂, InSe and GaSe were compared. The other properties, the metallic compounds and most of the other contacts weren't.", "properties": {"electron barrier": {"bar": "missed, with an error of 0.23 eV in a change of contact in spectra, against 0.20 for predicting no change, though it met the bar in devices and, over all the spectra, for a change of channel", "least_change_taken_as_resolved": "0.45 eV"}, "hole barrier": {"bar": "missed, with an error of 0.23 eV in a change of contact in spectra, against 0.20 for predicting no change, though it met the bar in devices and, over all the spectra, for a change of channel", "least_change_taken_as_resolved": "0.45 eV"}}, "failed": {"a barrier's change between two contacts, against spectra": "an error in a change of 0.23 eV, against a bar of 0.40 and 0.20 for predicting no change, though it beat that against devices"}}, "limits": "This is an ideal, clean and static contact to an undoped sheet, unlike a metal that is evaporated straight onto one. The free sheet's edges are moved rigidly, which leaves out the contact's screening of the gap and the mixing of their states. Barriers read from transistors can be far lower. Only pure Fe, Co and Ni have spin, and no charge density wave is looked for, though a contact's free top layer can relax into one. The sheet can shift one thin slab's work function by up to about 0.3 eV.", "caution": "Some of these results are doubtful; see the notes after them.", "definitions": "The electron barrier is the sheet's conduction edge less the Fermi level, and the hole barrier the Fermi level less its valence edge. The spacing is between the two facing planes of atoms. The work of separation parts the two without letting either relax.", "free_sheet": {"structure": "GaSe type", "lattice_A": [3.576, 3.576], "ionisation_energy_eV": 6.808, "electron_affinity_eV": 3.534}, "values": {"electron_barrier_eV": 1.811, "hole_barrier_eV": 1.463, "work_function_of_slab_underside_eV": 3.432, "vacuum_level_change_on_adding_sheet_eV": 1.932, "rigid_work_of_separation_J_per_m2": 7.91, "spacing_between_outer_planes_A": 0.911}, "cells": [{"contact_thickness": "6 planes", "contact_strains": [0.0421, -0.0419], "area_A2": 166.11, "weight": 0.5, "values": {"electron_barrier_eV": 1.703, "hole_barrier_eV": 1.572, "work_function_of_slab_underside_eV": 3.43, "vacuum_level_change_on_adding_sheet_eV": 1.842, "rigid_work_of_separation_J_per_m2": 7.905, "spacing_between_outer_planes_A": 0.932}, "largest_force_eV_per_A": 0.023, "structure_from_learned_potential": {"cell_A": [[-1.788, 9.291, 0.0], [-17.88, 0.0, 0.0], [0.0, 0.0, 28.988]], "symbols": ["Ga", "Ga", "S", "S", "Ga", "Ga", "S", "S", "Ga", "Ga", "S", "S", "Ga", "Ga", "S", "S", "Ga", "Ga", "S", "S", "Ga", "Ga", "S", "S", "Ga", "Ga", "S", "S", "Ga", "Ga", "S", "S", "Ga", "Ga", "S", "S", "Ga", "Ga", "S", "S", "Ga", "Ga", "S", "S", "Ga", "Ga", "S", "S", "Ga", "Ga", "S", "S", "Ga", "Ga", "S", "S", "Ga", "Ga", "S", "S", "Y", "Y", "Y", "Y", "Y", "Y", "Y", "Y", "Y", "Y", "Y", "Y", "Y", "Y", "Y", "Y", "Y", "Y", "Y", "Y", "Y", "Y", "Y", "Y", "Y", "Y", "Y", "Y", "Y", "Y", "Y", "Y", "Y", "Y", "Y", "Y", "Y", "Y", "Y", "Y", "Y", "Y", "Y", "Y", "Y", "Y", "Y", "Y"], "positions_A": [[-27.999, 6.886, 20.204], [-28.842, 6.952, 17.91], [-27.743, 8.944, 21.351], [-28.654, 9.218, 14.856], [-29.688, 9.875, 20.425], [-29.602, 9.32, 17.978], [-29.444, 12.027, 21.334], [-30.366, 12.25, 16.772], [-31.439, 13.0, 20.593], [-32.087, 13.043, 18.216], [-31.302, 15.073, 21.652], [-32.054, 15.074, 14.97], [-24.07, 6.859, 19.825], [-23.582, 7.411, 17.394], [-24.224, 8.903, 20.881], [-25.136, 9.314, 16.652], [-26.116, 9.928, 20.015], [-27.139, 9.894, 17.811], [-25.941, 12.074, 20.877], [-27.118, 12.614, 15.328], [-27.84, 12.973, 19.945], [-28.297, 13.093, 17.477], [-27.726, 15.126, 20.736], [-28.816, 15.351, 16.673], [-20.467, 6.736, 20.412], [-19.773, 6.139, 18.148], [-20.748, 8.883, 21.31], [-21.138, 7.623, 16.811], [-22.335, 9.973, 19.975], [-22.469, 10.973, 17.707], [-22.53, 11.944, 21.23], [-22.035, 10.42, 15.275], [-24.064, 13.082, 19.813], [-23.41, 13.282, 17.382], [-24.278, 15.058, 21.086], [-25.586, 16.058, 15.079], [-17.035, 6.786, 20.763], [-17.369, 7.0, 18.284], [-17.063, 8.806, 21.988], [-17.199, 8.214, 15.045], [-18.716, 9.881, 20.713], [-18.054, 9.552, 18.366], [-18.879, 11.893, 21.855], [-18.861, 11.59, 17.169], [-20.508, 13.018, 20.651], [-20.849, 12.92, 18.226], [-20.672, 15.028, 21.824], [-20.476, 14.0, 15.035], [-13.52, 6.738, 20.615], [-13.425, 6.132, 18.174], [-13.336, 8.783, 21.817], [-13.926, 9.025, 16.934], [-15.198, 9.794, 20.945], [-15.578, 9.532, 18.543], [-15.2, 11.925, 21.899], [-15.663, 11.67, 15.076], [-17.055, 12.834, 20.723], [-16.5, 11.947, 18.441], [-17.042, 14.945, 21.745], [-17.364, 15.111, 17.076], [-8.448, 7.913, 14.714], [-3.337, 5.679, 14.926], [-14.692, 7.187, 14.912], [-9.963, 4.589, 14.521], [-4.915, 2.256, 15.188], [0.133, 0.081, 15.629], [-16.159, 3.808, 15.169], [-11.404, 1.239, 14.767], [-4.992, 8.655, 13.377], [-17.962, 6.48, 13.228], [-11.606, 7.472, 13.111], [-6.631, 5.029, 13.269], [-1.6, 2.834, 13.35], [-14.701, 0.685, 13.242], [-13.152, 4.07, 13.171], [-8.12, 1.732, 13.218], [-5.699, 0.581, 11.2], [-2.57, 7.549, 11.2], [-13.968, 8.71, 11.2], [-9.052, 6.387, 11.2], [-4.135, 4.065, 11.2], [-17.097, 1.742, 11.2], [-15.533, 5.226, 11.2], [-10.616, 2.903, 11.2], [-2.458, 1.161, 10.035], [-17.209, 8.129, 10.035], [-10.728, 9.29, 10.035], [-5.811, 6.968, 10.035], [-0.894, 4.645, 10.035], [-13.857, 2.323, 10.035], [-12.292, 5.807, 10.035], [-7.375, 3.484, 10.035], [-4.917, 2.323, 8.114], [-1.788, 9.29, 8.114], [-11.398, 1.161, 8.114], [-8.269, 8.129, 8.114], [-3.352, 5.807, 8.114], [-16.315, 3.484, 8.114], [-14.751, 6.968, 8.114], [-9.834, 4.645, 8.114], [-1.676, 2.903, 7.0], [-14.639, 0.581, 7.0], [-8.158, 1.742, 7.0], [-5.029, 8.71, 7.0], [-17.991, 6.387, 7.0], [-13.074, 4.065, 7.0], [-11.51, 7.549, 7.0], [-6.593, 5.226, 7.0]]}, "structure_after_dft": {"cell_A": [[-1.788, 9.291, 0.0], [-17.88, 0.0, 0.0], [0.0, 0.0, 28.988]], "symbols": ["Ga", "Ga", "S", "S", "Ga", "Ga", "S", "S", "Ga", "Ga", "S", "S", "Ga", "Ga", "S", "S", "Ga", "Ga", "S", "S", "Ga", "Ga", "S", "S", "Ga", "Ga", "S", "S", "Ga", "Ga", "S", "S", "Ga", "Ga", "S", "S", "Ga", "Ga", "S", "S", "Ga", "Ga", "S", "S", "Ga", "Ga", "S", "S", "Ga", "Ga", "S", "S", "Ga", "Ga", "S", "S", "Ga", "Ga", "S", "S", "Y", "Y", "Y", "Y", "Y", "Y", "Y", "Y", "Y", "Y", "Y", "Y", "Y", "Y", "Y", "Y", "Y", "Y", "Y", "Y", "Y", "Y", "Y", "Y", "Y", "Y", "Y", "Y", "Y", "Y", "Y", "Y", "Y", "Y", "Y", "Y", "Y", "Y", "Y", "Y", "Y", "Y", "Y", "Y", "Y", "Y", "Y", "Y"], "positions_A": [[-27.832, 6.699, 20.429], [-28.722, 6.48, 18.17], [-27.646, 8.725, 21.582], [-28.612, 9.255, 14.942], [-29.527, 9.595, 20.438], [-29.596, 8.772, 18.092], [-29.273, 11.812, 21.198], [-30.157, 12.241, 16.736], [-31.268, 12.857, 20.692], [-31.432, 13.341, 18.286], [-31.172, 14.884, 21.836], [-32.0, 15.125, 15.012], [-23.993, 6.821, 19.818], [-23.614, 7.459, 17.417], [-24.055, 8.833, 20.934], [-25.061, 9.341, 16.762], [-26.063, 9.713, 20.149], [-27.151, 9.483, 17.959], [-25.868, 11.928, 20.88], [-27.038, 12.656, 15.256], [-27.68, 12.878, 19.854], [-28.089, 13.166, 17.402], [-27.538, 14.981, 20.826], [-28.643, 15.4, 16.756], [-20.354, 6.813, 20.411], [-19.427, 6.983, 18.166], [-20.615, 8.896, 21.42], [-21.195, 7.87, 16.902], [-22.183, 9.989, 20.08], [-22.467, 11.134, 17.859], [-22.379, 11.966, 21.318], [-22.126, 10.42, 14.997], [-23.979, 12.94, 19.913], [-23.777, 13.155, 17.445], [-24.128, 15.03, 20.991], [-25.506, 16.002, 15.148], [-16.932, 6.748, 20.881], [-16.9, 7.21, 18.441], [-16.968, 8.798, 21.998], [-17.205, 8.164, 15.041], [-18.617, 9.796, 20.645], [-18.05, 9.479, 18.294], [-18.815, 11.938, 21.492], [-19.153, 11.029, 16.998], [-20.528, 13.073, 20.342], [-21.375, 13.806, 18.075], [-20.582, 14.982, 21.753], [-20.447, 13.89, 15.127], [-13.387, 6.575, 20.825], [-13.541, 5.771, 18.439], [-13.287, 8.659, 21.842], [-13.836, 8.962, 16.952], [-15.11, 9.709, 20.878], [-15.499, 9.721, 18.456], [-15.06, 11.804, 21.936], [-15.628, 11.663, 15.12], [-16.844, 12.862, 20.71], [-15.776, 12.24, 18.57], [-16.974, 14.878, 21.898], [-17.343, 14.986, 17.162], [-8.345, 7.953, 14.727], [-3.232, 5.686, 15.318], [-14.699, 7.119, 14.981], [-9.904, 4.63, 14.561], [-4.902, 2.193, 15.132], [-0.016, -0.033, 15.094], [-16.231, 3.539, 15.373], [-11.368, 1.224, 14.782], [-5.034, 8.569, 13.256], [-17.962, 6.366, 13.247], [-11.571, 7.542, 13.115], [-6.573, 5.071, 13.19], [-1.618, 2.906, 13.236], [-14.687, 0.662, 13.24], [-13.195, 4.098, 13.199], [-8.113, 1.724, 13.172], [-5.699, 0.581, 11.152], [-2.57, 7.549, 11.152], [-13.968, 8.71, 11.152], [-9.052, 6.387, 11.152], [-4.135, 4.065, 11.152], [-17.097, 1.742, 11.152], [-15.533, 5.226, 11.152], [-10.616, 2.903, 11.152], [-2.458, 1.161, 9.976], [-17.209, 8.129, 9.976], [-10.728, 9.29, 9.976], [-5.811, 6.968, 9.976], [-0.894, 4.645, 9.976], [-13.857, 2.323, 9.976], [-12.292, 5.807, 9.976], [-7.375, 3.484, 9.976], [-4.917, 2.323, 8.075], [-1.788, 9.29, 8.075], [-11.398, 1.161, 8.075], [-8.269, 8.129, 8.075], [-3.352, 5.807, 8.075], [-16.315, 3.484, 8.075], [-14.751, 6.968, 8.075], [-9.834, 4.645, 8.075], [-1.676, 2.903, 6.927], [-14.639, 0.581, 6.927], [-8.158, 1.742, 6.927], [-5.029, 8.71, 6.927], [-17.991, 6.387, 6.927], [-13.074, 4.065, 6.927], [-11.51, 7.549, 6.927], [-6.593, 5.226, 6.927]]}}, {"contact_thickness": "8 planes", "contact_strains": [0.0421, -0.0419], "area_A2": 166.11, "weight": 0.5, "values": {"electron_barrier_eV": 1.92, "hole_barrier_eV": 1.355, "work_function_of_slab_underside_eV": 3.433, "vacuum_level_change_on_adding_sheet_eV": 2.023, "rigid_work_of_separation_J_per_m2": 7.914, "spacing_between_outer_planes_A": 0.891}, "largest_force_eV_per_A": 0.013, "structure_from_learned_potential": {"cell_A": [[-1.788, 9.291, 0.0], [-17.88, 0.0, 0.0], [0.0, 0.0, 31.974]], "symbols": ["Ga", "Ga", "S", "S", "Ga", "Ga", "S", "S", "Ga", "Ga", "S", "S", "Ga", "Ga", "S", "S", "Ga", "Ga", "S", "S", "Ga", "Ga", "S", "S", "Ga", "Ga", "S", "S", "Ga", "Ga", "S", "S", "Ga", "Ga", "S", "S", "Ga", "Ga", "S", "S", "Ga", "Ga", "S", "S", "Ga", "Ga", "S", "S", "Ga", "Ga", "S", "S", "Ga", "Ga", "S", "S", "Ga", "Ga", "S", "S", "Y", "Y", "Y", "Y", "Y", "Y", "Y", "Y", "Y", "Y", "Y", "Y", "Y", "Y", "Y", "Y", "Y", "Y", "Y", "Y", "Y", "Y", "Y", "Y", "Y", "Y", "Y", "Y", "Y", "Y", "Y", "Y", "Y", "Y", "Y", "Y", "Y", "Y", "Y", "Y", "Y", "Y", "Y", "Y", "Y", "Y", "Y", "Y", "Y", "Y", "Y", "Y", "Y", "Y", "Y", "Y", "Y", "Y", "Y", "Y", "Y", "Y", "Y", "Y"], "positions_A": [[-30.975, 6.452, 23.085], [-31.284, 6.241, 20.578], [-30.834, 8.582, 23.927], [-31.928, 8.533, 19.762], [-32.91, 9.537, 23.392], [-33.775, 9.16, 21.086], [-32.688, 11.62, 24.398], [-33.535, 11.679, 18.148], [-34.603, 12.588, 23.45], [-34.6, 12.393, 20.933], [-34.286, 14.679, 24.521], [-35.251, 14.77, 19.85], [-27.267, 6.516, 23.108], [-26.422, 7.234, 20.982], [-27.397, 8.59, 24.149], [-28.689, 9.189, 18.294], [-29.045, 9.529, 22.741], [-27.887, 9.304, 20.542], [-29.199, 11.613, 23.772], [-30.1, 12.28, 19.663], [-31.142, 12.591, 22.935], [-32.115, 13.014, 20.762], [-30.865, 14.734, 23.956], [-31.991, 15.121, 18.152], [-23.684, 6.499, 23.277], [-23.799, 7.645, 21.024], [-23.904, 8.52, 24.465], [-23.459, 7.249, 18.442], [-25.523, 9.603, 23.139], [-25.303, 9.704, 20.603], [-25.667, 11.687, 24.163], [-27.115, 12.344, 18.094], [-27.345, 12.704, 22.938], [-27.791, 12.732, 20.395], [-27.346, 14.664, 24.162], [-27.963, 14.971, 19.258], [-20.123, 6.429, 23.807], [-19.781, 6.054, 21.397], [-20.258, 8.466, 24.925], [-20.345, 8.376, 20.218], [-21.939, 9.596, 23.723], [-22.37, 9.676, 21.263], [-22.087, 11.637, 24.851], [-22.07, 10.573, 18.141], [-23.647, 12.643, 23.387], [-22.82, 12.249, 21.118], [-23.855, 14.682, 24.552], [-24.264, 13.434, 19.648], [-16.58, 6.37, 23.818], [-17.225, 6.033, 21.476], [-16.547, 8.468, 24.832], [-17.267, 8.266, 18.119], [-18.45, 9.361, 23.734], [-18.243, 8.458, 21.423], [-18.404, 11.516, 24.678], [-18.853, 11.664, 20.005], [-20.251, 12.63, 23.772], [-20.415, 12.967, 21.302], [-20.162, 14.666, 24.974], [-20.571, 14.118, 18.124], [-8.273, 8.088, 18.076], [-3.15, 6.1, 18.724], [-14.853, 7.008, 17.603], [-9.928, 4.565, 17.496], [-4.926, 2.104, 18.068], [0.117, 0.373, 18.002], [-16.324, 3.68, 17.721], [-11.447, 1.16, 17.949], [-4.916, 8.704, 16.347], [-18.06, 6.538, 16.27], [-11.542, 7.524, 16.288], [-6.403, 5.212, 16.814], [-1.733, 3.055, 16.326], [-14.636, 0.675, 16.271], [-13.086, 4.075, 16.261], [-8.21, 1.521, 16.219], [-5.699, 0.581, 14.317], [-2.57, 7.549, 14.317], [-13.968, 8.71, 14.317], [-9.052, 6.387, 14.317], [-4.135, 4.065, 14.317], [-17.097, 1.742, 14.317], [-15.533, 5.226, 14.317], [-10.616, 2.903, 14.317], [-2.458, 1.161, 13.183], [-17.209, 8.129, 13.183], [-10.728, 9.29, 13.183], [-5.811, 6.968, 13.183], [-0.894, 4.645, 13.183], [-13.857, 2.323, 13.183], [-12.292, 5.807, 13.183], [-7.375, 3.484, 13.183], [-4.917, 2.323, 11.075], [-1.788, 9.29, 11.075], [-11.398, 1.161, 11.075], [-8.269, 8.129, 11.075], [-3.352, 5.807, 11.075], [-16.315, 3.484, 11.075], [-14.751, 6.968, 11.075], [-9.834, 4.645, 11.075], [-1.676, 2.903, 10.028], [-14.639, 0.581, 10.028], [-8.158, 1.742, 10.028], [-5.029, 8.71, 10.028], [-17.991, 6.387, 10.028], [-13.074, 4.065, 10.028], [-11.51, 7.549, 10.028], [-6.593, 5.226, 10.028], [-4.135, 4.065, 8.039], [-17.097, 1.742, 8.039], [-10.616, 2.903, 8.039], [-5.699, 0.581, 8.039], [-2.57, 7.549, 8.039], [-15.533, 5.226, 8.039], [-13.968, 8.71, 8.039], [-9.052, 6.387, 8.039], [-0.894, 4.645, 7.0], [-13.857, 2.323, 7.0], [-7.375, 3.484, 7.0], [-2.458, 1.161, 7.0], [-17.209, 8.129, 7.0], [-12.292, 5.807, 7.0], [-10.728, 9.29, 7.0], [-5.811, 6.968, 7.0]]}, "structure_after_dft": {"cell_A": [[-1.788, 9.291, 0.0], [-17.88, 0.0, 0.0], [0.0, 0.0, 31.974]], "symbols": ["Ga", "Ga", "S", "S", "Ga", "Ga", "S", "S", "Ga", "Ga", "S", "S", "Ga", "Ga", "S", "S", "Ga", "Ga", "S", "S", "Ga", "Ga", "S", "S", "Ga", "Ga", "S", "S", "Ga", "Ga", "S", "S", "Ga", "Ga", "S", "S", "Ga", "Ga", "S", "S", "Ga", "Ga", "S", "S", "Ga", "Ga", "S", "S", "Ga", "Ga", "S", "S", "Ga", "Ga", "S", "S", "Ga", "Ga", "S", "S", "Y", "Y", "Y", "Y", "Y", "Y", "Y", "Y", "Y", "Y", "Y", "Y", "Y", "Y", "Y", "Y", "Y", "Y", "Y", "Y", "Y", "Y", "Y", "Y", "Y", "Y", "Y", "Y", "Y", "Y", "Y", "Y", "Y", "Y", "Y", "Y", "Y", "Y", "Y", "Y", "Y", "Y", "Y", "Y", "Y", "Y", "Y", "Y", "Y", "Y", "Y", "Y", "Y", "Y", "Y", "Y", "Y", "Y", "Y", "Y", "Y", "Y", "Y", "Y"], "positions_A": [[-30.841, 6.239, 22.923], [-31.119, 5.126, 20.707], [-30.718, 8.274, 24.054], [-31.622, 8.476, 19.817], [-32.676, 9.381, 23.56], [-32.854, 9.838, 21.137], [-32.539, 11.415, 24.707], [-33.571, 11.658, 18.108], [-34.427, 12.325, 23.695], [-34.946, 11.228, 21.469], [-34.14, 14.47, 24.482], [-35.115, 14.575, 19.899], [-27.108, 6.421, 23.034], [-26.429, 7.29, 20.888], [-27.228, 8.466, 24.149], [-28.639, 9.219, 18.201], [-29.012, 9.369, 22.911], [-28.081, 9.234, 20.597], [-28.986, 11.465, 23.957], [-29.994, 12.198, 19.766], [-30.954, 12.418, 23.248], [-31.952, 12.184, 21.06], [-30.706, 14.638, 23.969], [-31.965, 15.008, 18.285], [-23.514, 6.498, 23.072], [-23.713, 7.661, 20.846], [-23.742, 8.483, 24.322], [-23.449, 7.286, 18.329], [-25.431, 9.553, 23.125], [-25.386, 9.68, 20.594], [-25.544, 11.616, 24.159], [-27.015, 12.32, 18.266], [-27.21, 12.606, 22.836], [-27.654, 11.705, 20.569], [-27.125, 14.608, 23.99], [-28.096, 15.259, 18.986], [-19.968, 6.315, 23.72], [-19.386, 6.085, 21.366], [-20.162, 8.474, 24.532], [-20.427, 7.636, 20.063], [-21.897, 9.624, 23.413], [-22.746, 10.078, 21.068], [-21.946, 11.53, 24.798], [-21.949, 10.465, 18.189], [-23.567, 12.626, 23.482], [-22.764, 12.596, 21.194], [-23.742, 14.725, 24.473], [-24.296, 13.717, 19.858], [-16.449, 6.206, 23.873], [-16.896, 6.113, 21.5], [-16.415, 8.319, 24.873], [-17.167, 8.183, 18.18], [-18.215, 9.391, 23.705], [-17.207, 8.619, 21.493], [-18.308, 11.416, 24.904], [-18.97, 11.474, 20.128], [-20.073, 12.563, 23.888], [-20.281, 12.98, 21.459], [-20.064, 14.604, 25.038], [-20.506, 13.996, 18.113], [-8.185, 8.326, 17.95], [-3.224, 5.903, 18.182], [-14.764, 6.98, 17.878], [-9.949, 4.448, 17.645], [-4.726, 2.24, 18.449], [0.142, 0.118, 18.3], [-16.294, 3.569, 17.896], [-11.474, 1.135, 18.139], [-4.926, 8.788, 16.284], [-18.009, 6.484, 16.285], [-11.575, 7.507, 16.334], [-6.532, 5.216, 16.875], [-1.649, 2.942, 16.304], [-14.665, 0.613, 16.275], [-13.126, 4.083, 16.249], [-8.158, 1.644, 16.22], [-5.699, 0.581, 14.283], [-2.57, 7.549, 14.283], [-13.968, 8.71, 14.283], [-9.052, 6.387, 14.283], [-4.135, 4.065, 14.283], [-17.097, 1.742, 14.283], [-15.533, 5.226, 14.283], [-10.616, 2.903, 14.283], [-2.458, 1.161, 13.151], [-17.209, 8.129, 13.151], [-10.728, 9.29, 13.151], [-5.811, 6.968, 13.151], [-0.894, 4.645, 13.151], [-13.857, 2.323, 13.151], [-12.292, 5.807, 13.151], [-7.375, 3.484, 13.151], [-4.917, 2.323, 11.035], [-1.788, 9.29, 11.035], [-11.398, 1.161, 11.035], [-8.269, 8.129, 11.035], [-3.352, 5.807, 11.035], [-16.315, 3.484, 11.035], [-14.751, 6.968, 11.035], [-9.834, 4.645, 11.035], [-1.676, 2.903, 9.959], [-14.639, 0.581, 9.959], [-8.158, 1.742, 9.959], [-5.029, 8.71, 9.959], [-17.991, 6.387, 9.959], [-13.074, 4.065, 9.959], [-11.51, 7.549, 9.959], [-6.593, 5.226, 9.959], [-4.135, 4.065, 8.009], [-17.097, 1.742, 8.009], [-10.616, 2.903, 8.009], [-5.699, 0.581, 8.009], [-2.57, 7.549, 8.009], [-15.533, 5.226, 8.009], [-13.968, 8.71, 8.009], [-9.052, 6.387, 8.009], [-0.894, 4.645, 6.9], [-13.857, 2.323, 6.9], [-7.375, 3.484, 6.9], [-2.458, 1.161, 6.9], [-17.209, 8.129, 6.9], [-12.292, 5.807, 6.9], [-10.728, 9.29, 6.9], [-5.811, 6.968, 6.9]]}}], "notes_on_the_results": {"notes": ["in the first cell, the contact's top atoms have rearranged, by up to 0.44 Å over the learned potential's relaxation and DFT's, while the slab's underside was held flat, so the barriers and the step in the vacuum level include any change that this makes in the contact", "in the first cell, the atoms of the sheet's lowest plane lie from −0.05 to 2.17 Å over the contact's top plane, and the barriers are means over places that differ by up to 0.89 eV", "in the second cell, the contact's top atoms have rearranged, by up to 0.53 Å over the learned potential's relaxation and DFT's, while the slab's underside was held flat, so the barriers and the step in the vacuum level include any change that this makes in the contact", "in the second cell, the atoms of the sheet's lowest plane lie from 0.05 to 2.07 Å over the contact's top plane, and the barriers are means over places that differ by up to 0.56 eV", "a bond in the sheet has changed by over 10%, so the barriers only say where the free sheet's edges would lie"]}, "run_times": ["starting structure from the learned potential PET-MAD, 2 runs (108 to 124 atoms): 127 to 137 s each on 16 vCPUs (AMD EPYC).", "r²SCAN+rVV10 relaxation in our DFT code, 4 runs (108 to 124 atoms): 951 to 5,163 s each on 60 vCPUs (AMD EPYC, Intel Xeon).", "r²SCAN+rVV10 single point in our DFT code, 2 runs (108 to 124 atoms): 126 to 150 s each on 60 vCPUs (AMD EPYC, Intel Xeon).", "r²SCAN+rVV10 single points on the whole and its two parts in our DFT code, 2 runs (108 to 124 atoms): 254 to 317 s each on 60 vCPUs (AMD EPYC)."]}